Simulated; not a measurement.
{"formula": "In2CrF4", "space_group": "P2/m", "property": "magnetic moments under pressure", "method": {"name": "r²SCAN+U+rVV10 (U = 1 eV on Cr), from cells of slightly less and more volume with the shape and atoms relaxed, at 0 K", "program": "dft", "known_error": "In our tests of r²SCAN on three strongly magnetic metals, the net moment's fall with pressure was within 12% of the measured one in two of them, but three times too small in YFe₂, and in 29 crystals whose d ln m/d ln V was 1 or more, another meta-GGA found no magnetic order in half, and typically differed by a factor of two in the rest."}, "notes": ["The remaining notes are on the crystal's structure and ground state.", "r²SCAN+U+rVV10 can choose the wrong magnetic order, or give one to a crystal that really has none."], "caution": "Some of these results are doubtful; see the notes after them.", "values": {"log_moment_slope_with_log_volume": 0.0, "hydrostatic_bulk_modulus_GPa": 34.5}, "structure": {"cell": {"a": 4.926, "b": 3.127, "c": 7.743, "beta": 106.65}, "sites": [["In", "2m", 0.3109, 0, 0.6232], ["Cr", "1b", 0, 0.5, 0], ["F", "2m", 0.0762, 0, 0.8524], ["F", "2n", 0.443, 0.5, 0.1811]], "relaxed_in": "r²SCAN+U+rVV10 (U = 1 eV on Cr)", "starting_structure": "a calculated one from the Alexandria database"}, "ground_state": {"method": "r²SCAN+U+rVV10", "program": "dft", "energy_above_hull_meV_per_atom": 155, "magnetic_order": "antiferromagnetic", "kind_of_order_is_decided_in_this_method": false}, "notes_on_the_results": {"notes": ["With 0.5% less and more volume (steps of 0.005 in ln V), and the shape and atoms relaxed, in the same magnetic order, the pressure changes by +0.186 and −0.159 GPa, which is a bulk modulus of 34.5 GPa. Each 1% of volume changes a by 0.39%, b by 0.16% and c by 0.38%, and the angles too.", "The integral of the spin density's size, which is 0.57 μB per atom, changes by −0.01% when squeezed and by 0.00% when stretched, so d ln m/d ln V is 0.00.", "The usual steps of 2%, with a looser tolerance on the forces, were set aside, since their pressures changed unevenly. That may be the crystal's own response, in which case these results hold only for small changes of volume, or it may be numerical, as where a run ends in a higher electronic state. Even at the small step the two sides' moduli differ by about a tenth or more, so their mean is rough.", "Its elastic constants didn't settle whether the structure is mechanically stable, and these results are for it with its symmetry kept.", "The three cells that give the values were all relaxed in the DFT code. The run times, inputs and messages also cover those of the larger steps.", "The remaining notes are on the crystal's structure and ground state.", "The crystal's strongest bonds, judged by their lengths, formed layers before its relaxation, and now form a three-dimensional network.", "The magnetic order is undecided, since the lowest states are too close to rank with confidence.", "The crystal comes out as a metal with its U, which suits insulators: a U favours moments, and an order of charges or orbitals that would open a gap can be missed."]}, "run_times": {"this_property": ["r²SCAN+U+rVV10 relaxation in a fixed cell, 9 runs (14 atoms, 400 k-points, spin-polarised): from 39 s (4 steps) to 69 s (5 steps) on 16 vCPUs (AMD EPYC), summing to 7.3 min.", "r²SCAN+U+rVV10 relaxation in a fixed cell, 5 runs (14 atoms, 400 k-points, spin-polarised): from 22 s (1 step) to 3.0 min (4 steps) on 16 vCPUs (Intel Xeon), summing to 5.4 min.", "Together these used 3.4 vCPU-hours."]}}